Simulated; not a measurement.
{"formula": "AgPH2S4", "space_group": "P1", "property": "spin–orbit splittings at the band edges", "method": {"name": "r²SCAN with spin–orbit coupling", "program": "dft", "known_error": "In our tests on 11 semiconductors with no atom heavier than tellurium, r²SCAN's split-off energies were typically 5% under the measured ones (in Carrier and Wei, arXiv:cond-mat/0403409), while its gaps are usually too narrow, and its spin splittings have had only one test against measurement (Sakano et al., arXiv:1205.3005)."}, "notes": ["The bands, and so the gap, were made self-consistent with spin–orbit coupling, with no atom moved.", "Coordinates of k are in the reciprocal axes of the conventional cell.", "The remaining notes are on the crystal's structure and ground state.", "r²SCAN puts Cu's and Ag's filled d levels too high, so such a compound's gap is typically 0.6 to 1.1 eV too narrow, and can close."], "caution": "The crystal's structure or ground state is in some doubt; see the notes after the results.", "structure": {"cell": {"a": 6.367, "b": 5.809, "c": 5.716, "alpha": 91.73, "beta": 64.24, "gamma": 63.61}, "sites": [["Ag", "1a", 0, 0, 0], ["P", "1a", 0.5109, 0.2347, 0.7853], ["H", "1a", 0.1405, 0.4556, 0.6301], ["H", "1a", 0.5981, 0.8411, 0.434], ["S", "1a", 0.3064, 0.5388, 0.6352], ["S", "1a", 0.2681, 0.17, 0.0988], ["S", "1a", 0.7855, 0.8835, 0.4465], ["S", "1a", 0.7437, 0.3512, 0.8295]], "relaxed_in": "r²SCAN", "starting_structure": "a calculated one from the Alexandria database"}, "values": {"r²SCAN_gap_without_the_coupling_eV": 2.74, "r²SCAN_gap_with_the_coupling_eV": 2.73, "valence_top_at": "zone-boundary point k = (0.5, 0.5, 0.5)", "conduction_bottom_at": "near k = (0.03, −0.48, 0.51)", "valence_spin_splitting_meV": 0, "valence_spin_splitting_coefficient_α_eV_Å": 0.08, "conduction_spin_splitting_meV": 1, "conduction_spin_splitting_coefficient_α_eV_Å": "under 0.05"}, "ground_state": {"method": "r²SCAN", "program": "dft", "energy_above_hull_meV_per_atom": 17, "magnetic_order": "none"}, "notes_on_the_results": {"notes": ["Without the coupling, neither edge is a threefold level that lies clear of the other bands, so no split-off energy is given.", "Spins at the valence edge: the band's two branches lie within 1 meV of each other. Near the zone-boundary point k = (0.5, 0.5, 0.5) they part by 2αk, with a linear coefficient α of 0.08 eV Å roughly along [3 −2 −1] and next to nothing across it. The spins keep mostly to one axis, roughly along [1 1 −2]. Their component along it makes up 93% of their squared length, with each direction of k weighted by its splitting squared. Rashba's pattern makes up 29% of the spins' squared length, with the same weights.", "Spins at the conduction edge: the band's two branches lie within 1 meV of each other. Near the zone-boundary point k = (0, 0.5, −0.5) they have no splitting that is linear in k, or one with a coefficient under 0.05 eV Å. The fit gives about 0.024, which is too small to be resolved here.", "The remaining notes are on the crystal's structure and ground state.", "The crystal's relaxation moved far from the starting structure."]}, "run_times": {"this_property": ["r²SCAN+SOC single point with band energies (8 atoms, 4×4×4 k-mesh, with a search for the band edges over many further k-points): 34 s on 16 vCPUs (Intel Xeon)."]}}